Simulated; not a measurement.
{"formula": "YMgSn", "space_group": "P-62m", "property": "plasma frequency and Fermi velocity", "method": {"name": "r²SCAN", "program": "The DFT code and BoltzTraP2 26.3.1", "known_error": "In our tests on 28 metals, its plasma frequencies missed the measured ones by 13% in the median and were mostly too high, most of all in the magnets Fe and FeSn, at 1.7 and 2.6 times the measured."}, "notes": ["BoltzTraP2 interpolated the bands from 209 irreducible k-points. The sums over the Fermi surface are at 300 K, without spin–orbit coupling. The plasma frequency is Drude's, unscreened. All electrons are taken to have one mean free path λ, which isn't calculated. Correlations that make electrons heavier are left out.", "These are the figures of the magnetic order that is given, and can change much with that order.", "The remaining notes are on the crystal's structure and ground state.", "r²SCAN can give a metal moments that are too large, or that the real one lacks, and can choose the wrong order."], "structure": {"cell": {"a": 7.717, "c": 4.445}, "sites": [["Y", "3f", 0.4051, 0, 0], ["Mg", "3g", 0.7489, 0, 0.5], ["Sn", "1a", 0, 0, 0], ["Sn", "2d", "1/3", "2/3", 0.5]], "relaxed_in": "r²SCAN", "starting_structure": "a calculated one from the Alexandria database"}, "values": {"plasma_frequency_eV": 1.87, "rms_fermi_velocity_1e5_m_per_s": 2.64, "resistivity_times_mean_free_path_1e-16_ohm_m2": 42.0, "lowest_plasma_frequency_eV": 1.66, "highest_plasma_frequency_eV": 2.24, "resistivity_times_mean_free_path_along_best_axis_1e-16_ohm_m2": 32.6, "resistivity_times_mean_free_path_along_worst_axis_1e-16_ohm_m2": 49.0, "spin_polarisation_of_current_percent": 10}, "ground_state": {"method": "r²SCAN", "program": "dft", "energy_above_hull_meV_per_atom": 70, "magnetic_order": "ferromagnetic"}, "notes_on_the_results": {"notes": ["The plasma frequency is 1.66 eV in the ab plane and 2.24 along c, with a root mean square of 1.87.", "The resistivity times λ is 49.0 × 10⁻¹⁶ Ω m² in the ab plane and 32.6 along c, with a harmonic mean of 42.0.", "The mean plasma frequency is 1.39 eV for the majority spin and 1.26 eV for the minority spin, which add in squares. In these sums the two spins have 0.21 and 0.28 states per eV and atom, with root-mean-square velocities of 2.96 and 2.36 × 10⁵ m/s. With one relaxation time, the current's spin polarisation is 10%, in favour of the majority spin.", "The remaining notes are on the crystal's structure and ground state.", "The crystal lies 70 meV per atom above another structure of this formula, one built by analogy with a form of TbMgSn, in space group I4/mmm."]}, "run_times": {"this_property": ["r²SCAN single point with band energies, 5 runs (9 atoms, 588 k-points, spin-polarised): from 32 s (bands at 96 k-points) to 77 s (bands at 320 k-points) on 16 vCPUs (Intel Xeon), summing to 4.6 min.", "BoltzTraP2, band interpolation and Boltzmann transport, 3 runs (9 atoms, 10 bands): from 3 s (42 irreducible k-points) to 3 s (209 irreducible k-points) on 4 vCPUs (AMD EPYC), summing to 9 s.", "Together these used 74 vCPU-minutes."]}}